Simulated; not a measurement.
{"material": "amorphous SiO₂/largely crystalline HfO₂ with an oxide layer of 75% Be and 25% Y", "family": "dipole layers between amorphous silica and largely crystalline hafnia", "design": {"dopant": "Be", "codopant": "Y", "share": 25}, "added_cations_1e14_per_cm2": {"Be": 5.44, "Y": 1.81}, "method": "Learned potentials made this structure. NEP89 quenched the two films, and PET-MAD relaxed them, and then, with every mass set to 25 u, melted the middle of the stack at 5000 K, held it at 3200 K for 4.5 ps, cooled it to 1400 K in 9 ps and then to 100 K, and relaxed it. r²SCAN at 500 eV (PAW, Γ point, dipole correction) then relaxed it for up to 12 steps, towards 0.12 eV/Å. Atoms tagged 0 stayed where the potentials put them, and those tagged 2 moved as one body. The undoped stacks' and crystalline oxides' values were calculated beforehand in the DFT code, with the same PAW files. A threshold shift is the vacuum step of a blank, which is the same stack with a layer of HfO₂, less this stack's.", "check_against_measurements": "This method missed its check: for six elements, differences between mean shifts were 0.32 V off, where 0.25 was allowed and predicting no change gives 0.44. That supports a large change's direction, and not its size. The other quantities are unchecked. No measured shift was compared for Be. Measured with Y alone, in other stacks: −0.14 V for 0.1 nm of its oxide, and −0.22 V for 0.7 nm (Zheng et al., IEEE Transactions on Electron Devices, 2022).", "limits": "There is no silicon channel, gate metal or fixed charge, and the layer was put at the interface by hand. The potentials have no explicit long-range electrostatics. PET-MAD's energies favour large dipoles more than r²SCAN's do, so it probably exaggerates differences between layers. The slab's free faces can set its gap. The melt's height is fixed by an assumed volume for each oxide, which the added thickness mostly repeats.", "note": "This is one small glass. Its step scatters from glass to glass by 0.6 to 1.2 V, depending on the layer, so only the mean of many is a prediction. A state's shares are as the DFT code divides it among the atoms, and another division would give other shares.", "zero_of_the_shifts": "The blank only adds HfO₂ to HfO₂, which should shift nothing, yet its vacuum step lies 0.26 ± 0.05 V from that of the stack with no layer, for an unknown cause. So the zero of these shifts is unsure by about that much, and those from the blank were mostly more negative than the measured ones. This layer's mean shift is negative from the blank and positive from the stack with no layer, so the calculation doesn't show which way it moves a threshold.", "threshold_shift_of_all_cells_V": {"mean": -0.084, "standard_error": 0.073, "cells": 128, "mean_from_the_stack_with_no_layer": 0.18}, "r2SCAN": {"vacuum_step_hafnia_less_silica_eV": -2.167, "slab_gap_eV": 3.868, "highest_filled_state_shares": {"O": 0.95, "Si": 0.03, "Hf": 0.0, "Be": 0.01, "Y": 0.01}, "lowest_empty_state_shares": {"O": 0.41, "Si": 0.0, "Hf": 0.58, "Be": 0.0, "Y": 0.0}, "threshold_shift_V": 0.55, "largest_force_left_eV_per_angstrom": 0.076, "dopants": {"Be": {"effective_coordination_number": 3.38, "oxygen_bond_angstrom": 1.609, "share_of_its_oxygens_on_Si": 0.74, "share_of_its_oxygens_on_Hf": 0.58}, "Y": {"effective_coordination_number": 4.07, "oxygen_bond_angstrom": 2.226, "share_of_its_oxygens_on_Si": 0.7, "share_of_its_oxygens_on_Hf": 0.4}}, "Si_O_Si_bridges": 35, "oxygens_on_one_Si": 26, "O_O_bonds": 0}, "structure_from_the_learned_potentials": {"cell_angstrom": [10.5, 10.5, 28.0], "elements": "O O O O Si O Si O O O O O Si O O Si Si Si O Si Si O O O Si O Si O O Si O O O Si O O O O O Si Si O O Si O O O O O Si Si O O O O O O Si Si O Si O O O Si Si O O Si O O Si O O Hf Hf O O O O O O O O O Hf Hf O Hf O Hf Hf Hf Hf O O Hf O Hf O O O O O O O O Hf Hf O Hf Hf Hf O O O Hf O O O O O O Hf O Hf O O O O O O Hf Hf O O O Hf O O O O Hf Hf O O O Be O O Be O Be Be O Y O Be Y O Be", "tags": "10110000110111101011100100001110110111110001000101110100000011100101001011211212112221121211122221221211121222221122222121121111121221211112221211111111111111111", "positions_angstrom": [[7.7, 9.32, 13.02], [8.443, 6.073, 7.775], [5.156, 5.127, 9.724], [8.861, 0.849, 14.086], [9.724, 2.888, 8.256], [2.887, 0.908, 7.961], [4.263, 3.494, 6.928], [10.034, 6.24, 5.765], [3.418, 6.687, 11.093], [4.223, 2.502, 12.093], [4.219, 4.968, 6.262], [9.945, 6.484, 10.246], [3.461, 1.792, 9.153], [4.419, 6.094, 13.625], [1.715, 3.356, 12.23], [7.697, 0.242, 5.786], [2.619, 2.056, 11.734], [8.454, 5.959, 6.142], [8.404, 1.01, 11.659], [1.634, 3.832, 13.81], [6.8, 7.96, 13.121], [3.634, 6.554, 8.123], [2.22, 6.694, 5.959], [0.314, 3.121, 14.418], [1.938, 1.7, 6.874], [7.77, 4.581, 5.552], [6.352, 8.117, 6.046], [4.83, 7.526, 5.901], [7.771, 5.168, 10.238], [8.877, 10.396, 12.732], [6.611, 2.522, 10.458], [3.028, 2.708, 6.172], [8.89, 8.72, 8.88], [9.056, 5.64, 9.226], [8.655, 2.882, 7.069], [9.02, 1.929, 9.378], [4.548, 6.663, 16.781], [2.354, 4.978, 9.691], [2.247, 2.122, 10.174], [7.751, 1.332, 10.2], [7.491, 9.409, 8.429], [9.236, 10.458, 5.342], [0.541, 7.594, 7.86], [4.07, 7.307, 12.51], [6.641, 9.567, 5.314], [3.904, 3.24, 8.521], [10.012, 4.357, 8.891], [7.121, 10.378, 9.736], [6.643, 8.289, 7.628], [3.725, 5.799, 9.592], [7.746, 5.3, 11.928], [3.01, 8.308, 13.174], [7.672, 0.173, 7.42], [8.624, 9.012, 15.92], [0.144, 10.117, 7.627], [0.609, 8.67, 5.459], [5.844, 3.1, 6.758], [0.024, 8.908, 8.708], [0.727, 7.261, 6.259], [7.322, 1.73, 5.234], [7.409, 5.288, 16.161], [8.886, 4.334, 12.523], [6.084, 5.144, 15.22], [1.306, 0.767, 5.702], [0.179, 10.134, 5.997], [3.073, 6.117, 17.275], [0.671, 2.4, 7.675], [10.38, 9.885, 12.515], [3.73, 6.478, 6.526], [7.495, 7.1, 5.5], [4.571, 1.031, 9.986], [7.357, 3.101, 6.14], [0.048, 5.304, 19.163], [4.852, 1.645, 19.07], [7.476, 7.127, 22.338], [3.969, 1.25, 17.053], [8.777, 5.071, 15.282], [8.624, 1.877, 22.766], [6.715, 2.874, 13.928], [8.95, 3.628, 20.953], [0.072, 3.659, 17.18], [0.331, 8.014, 14.693], [3.373, 5.374, 22.764], [0.976, 3.624, 20.76], [0.937, 8.876, 22.719], [0.453, 0.205, 18.276], [1.339, 3.536, 18.622], [8.625, 8.875, 22.766], [5.771, 3.452, 18.526], [6.224, 3.629, 20.753], [0.203, 6.172, 15.226], [5.101, 3.981, 13.669], [0.629, 7.127, 18.658], [7.476, 3.627, 22.34], [3.379, 8.881, 22.762], [6.183, 8.878, 22.707], [4.815, 8.879, 21.233], [3.269, 0.395, 15.488], [10.067, 8.878, 21.244], [3.378, 1.878, 22.762], [5.105, 9.011, 19.046], [3.695, 3.627, 20.945], [9.938, 7.28, 16.996], [2.877, 4.696, 18.087], [1.907, 6.022, 16.142], [3.7, 7.128, 20.953], [2.06, 0.604, 12.244], [4.815, 1.879, 21.232], [7.479, 0.126, 22.339], [0.934, 1.879, 22.721], [10.067, 1.878, 21.245], [2.229, 3.626, 22.343], [6.692, 0.005, 18.759], [0.682, 9.864, 16.514], [8.948, 7.13, 20.948], [6.179, 5.378, 22.71], [2.229, 7.127, 22.344], [6.226, 7.126, 20.751], [0.978, 7.13, 20.759], [6.074, 0.316, 16.84], [3.699, 0.13, 20.946], [4.824, 2.974, 16.824], [2.122, 1.567, 18.04], [2.234, 0.127, 22.344], [5.316, 5.399, 19.098], [5.897, 7.26, 18.452], [6.255, 7.741, 14.612], [10.424, 8.955, 19.132], [7.297, 2.069, 18.871], [0.931, 5.382, 22.711], [6.227, 4.68, 12.032], [8.621, 5.38, 22.762], [4.812, 5.377, 21.235], [8.755, 3.025, 14.08], [6.183, 1.88, 22.706], [2.519, 7.292, 18.269], [1.137, 5.41, 13.564], [7.872, 0.301, 15.838], [7.415, 4.25, 17.46], [8.952, 0.127, 20.953], [0.977, 0.126, 20.764], [6.226, 0.126, 20.753], [8.875, 2.739, 17.771], [10.063, 5.38, 21.238], [10.282, 2.001, 19.142], [7.525, 8.661, 18.366], [8.322, 2.319, 15.95], [10.206, 8.715, 15.986], [0.781, 9.349, 10.053], [3.141, 3.648, 14.364], [5.286, 6.578, 14.991], [7.319, 6.705, 16.975], [0.921, 10.114, 11.363], [5.218, 1.957, 10.953], [7.809, 6.766, 12.58], [1.884, 9.771, 14.224], [5.509, 8.0, 12.121], [6.246, 4.331, 10.376], [1.144, 5.582, 11.196], [8.901, 0.538, 17.613], [8.338, 7.962, 17.105]]}, "structure_after_r2SCAN": {"cell_angstrom": [10.5, 10.5, 28.0], "elements": "O O O O Si O Si O O O O O Si O O Si Si Si O Si Si O O O Si O Si O O Si O O O Si O O O O O Si Si O O Si O O O O O Si Si O O O O O O Si Si O Si O O O Si Si O O Si O O Si O O Hf Hf O O O O O O O O O Hf Hf O Hf O Hf Hf Hf Hf O O Hf O Hf O O O O O O O O Hf Hf O Hf Hf Hf O O O Hf O O O O O O Hf O Hf O O O O O O Hf Hf O O O Hf O O O O Hf Hf O O O Be O O Be O Be Be O Y O Be Y O Be", "tags": "10110000110111101011100100001110110111110001000101110100000011100101001011211212112221121211122221221211121222221122222121121111121221211112221211111111111111111", "positions_angstrom": [[7.602, 9.263, 12.782], [8.443, 6.073, 7.775], [5.069, 5.094, 9.773], [8.845, 0.672, 13.987], [9.724, 2.888, 8.256], [2.887, 0.908, 7.961], [4.263, 3.494, 6.928], [10.034, 6.24, 5.765], [3.297, 6.627, 11.053], [4.205, 2.444, 12.081], [4.219, 4.968, 6.262], [9.894, 6.462, 10.266], [3.472, 1.786, 9.14], [4.338, 5.988, 13.542], [1.715, 3.313, 12.197], [7.697, 0.242, 5.786], [2.606, 2.006, 11.711], [8.454, 5.959, 6.142], [8.381, 1.091, 11.677], [1.578, 3.694, 13.8], [6.728, 7.892, 12.982], [3.634, 6.554, 8.123], [2.22, 6.694, 5.959], [0.255, 2.887, 14.271], [1.938, 1.7, 6.874], [7.77, 4.581, 5.552], [6.352, 8.117, 6.046], [4.83, 7.526, 5.901], [7.722, 5.132, 10.193], [8.822, 10.3, 12.592], [6.582, 2.52, 10.43], [3.028, 2.708, 6.172], [8.89, 8.728, 8.895], [9.029, 5.624, 9.221], [8.655, 2.882, 7.069], [9.027, 1.935, 9.385], [4.51, 6.625, 16.497], [2.266, 4.952, 9.623], [2.251, 2.093, 10.154], [7.739, 1.356, 10.178], [7.491, 9.409, 8.429], [9.236, 10.458, 5.342], [0.541, 7.594, 7.86], [4.002, 7.21, 12.442], [6.641, 9.567, 5.314], [3.904, 3.24, 8.521], [10.012, 4.357, 8.891], [7.138, 10.384, 9.748], [6.643, 8.289, 7.628], [3.647, 5.768, 9.57], [7.729, 5.243, 11.877], [2.986, 8.236, 13.132], [7.672, 0.173, 7.42], [8.557, 8.987, 15.767], [0.144, 10.117, 7.627], [0.609, 8.67, 5.459], [5.844, 3.1, 6.758], [0.024, 8.908, 8.708], [0.727, 7.261, 6.259], [7.322, 1.73, 5.234], [7.409, 5.309, 16.004], [8.898, 4.273, 12.415], [6.092, 5.108, 15.08], [1.306, 0.767, 5.702], [0.179, 10.134, 5.997], [3.134, 6.069, 17.188], [0.671, 2.4, 7.675], [10.316, 9.811, 12.361], [3.73, 6.478, 6.526], [7.495, 7.1, 5.5], [4.575, 1.012, 9.967], [7.357, 3.101, 6.14], [0.162, 5.336, 18.956], [4.827, 1.713, 18.885], [7.534, 7.153, 22.136], [4.008, 1.22, 16.886], [8.768, 5.137, 15.143], [8.682, 1.904, 22.563], [6.675, 2.719, 13.835], [9.008, 3.655, 20.75], [0.079, 3.692, 16.977], [0.26, 7.963, 14.549], [3.432, 5.4, 22.561], [1.034, 3.651, 20.558], [0.995, 8.903, 22.516], [0.455, 0.206, 18.067], [1.359, 3.518, 18.406], [8.683, 8.902, 22.564], [5.756, 3.469, 18.304], [6.283, 3.656, 20.551], [0.115, 6.156, 15.175], [5.068, 3.878, 13.662], [0.794, 7.117, 18.403], [7.534, 3.654, 22.137], [3.438, 8.907, 22.56], [6.242, 8.905, 22.505], [4.874, 8.906, 21.03], [3.294, 0.286, 15.38], [10.126, 8.904, 21.041], [3.437, 1.904, 22.56], [5.14, 9.062, 18.86], [3.753, 3.654, 20.743], [9.877, 7.323, 16.893], [2.992, 4.558, 17.826], [1.706, 6.19, 16.371], [3.758, 7.154, 20.75], [2.024, 0.561, 12.209], [4.873, 1.906, 21.03], [7.537, 0.152, 22.137], [0.993, 1.905, 22.518], [10.125, 1.905, 21.042], [2.287, 3.652, 22.14], [6.781, 0.009, 18.593], [0.63, 9.85, 16.31], [9.006, 7.157, 20.745], [6.237, 5.405, 22.508], [2.287, 7.154, 22.141], [6.284, 7.152, 20.549], [1.036, 7.157, 20.557], [6.045, 0.266, 16.714], [3.757, 0.156, 20.744], [4.922, 2.908, 16.56], [2.119, 1.551, 17.832], [2.292, 0.153, 22.142], [5.328, 5.432, 18.886], [5.888, 7.301, 18.284], [6.165, 7.714, 14.468], [10.567, 8.949, 18.931], [7.285, 2.095, 18.656], [0.989, 5.408, 22.509], [6.228, 4.603, 12.033], [8.68, 5.406, 22.56], [4.871, 5.403, 21.032], [8.718, 2.802, 13.809], [6.241, 1.907, 22.504], [2.779, 7.184, 18.324], [1.109, 5.28, 13.641], [7.822, 0.269, 15.701], [7.438, 4.257, 17.284], [9.01, 0.154, 20.751], [1.036, 0.153, 20.561], [6.285, 0.153, 20.551], [8.877, 2.752, 17.562], [10.121, 5.407, 21.036], [10.297, 2.022, 18.932], [7.565, 8.645, 18.255], [8.375, 2.276, 15.752], [10.133, 8.687, 15.823], [0.843, 9.328, 10.011], [3.079, 3.52, 14.379], [5.215, 6.531, 14.891], [7.278, 6.72, 16.824], [0.93, 10.083, 11.31], [5.215, 1.916, 10.953], [7.782, 6.709, 12.524], [1.868, 9.714, 14.153], [5.44, 7.864, 11.981], [6.185, 4.308, 10.375], [1.075, 5.479, 11.17], [8.854, 0.513, 17.482], [8.337, 7.948, 16.99]]}, "run_times": ["melt and quench of 2 cells with the learned potential PET-MAD, 64 runs (161 atoms): 2,073 to 7,025 s each on 4 vCPUs (AMD EPYC, Intel Xeon).", "r²SCAN relaxation, 128 runs (161 atoms): 112 to 794 s each on 16 vCPUs (AMD EPYC, Intel Xeon).", "HSE06 single point, 4 runs (161 atoms): 350 to 705 s each on 16 vCPUs (AMD EPYC, Intel Xeon)."]}